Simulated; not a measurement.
{"material": "amorphous Ti₀.₆Sc₀.₄O₁.₈ on 4H-SiC", "family": "amorphous insulators on GaN and silicon carbide", "design": {"channel": "4H-SiC", "host": "Ti", "guest": "Sc", "share": 0.4, "nitrogen": 0}, "what": "one cell of amorphous Ti₀.₆Sc₀.₄O₁.₈", "formula": "Sc16Ti24O72", "method": "Quenched from the melt with the learned potential PET-MAD, which also gave the vibrations, and relaxed with its cell in r²SCAN (our DFT code). The gap with vibrations is from one snapshot, so its difference from the gap at rest is noisy. A gap is at Γ. It passes over one filled level for every 20 anions, and up to as many empty ones that are spread over fewer than ten atoms. The optical permittivity is from r²SCAN in VASP.", "check_against_measurements": {"summary": "Barriers for holes were compared with 18 photoemission values from three groups, mostly of simple oxides on GaN. A change of insulator within one group's values was 0.63 eV off, against 1.03 eV for predicting no change, but among the metal oxides alone it was hardly better than predicting no change. Barriers for electrons failed the same check (1.6 eV off, no better than no change), and oxynitrides, the interface's own dipole and the other properties are unchecked.", "properties": {"barrier for holes": {"bar": "missed, with an error in a change of 0.63 eV, where 0.5 was allowed and predicting no change gives 1.03", "least_change_taken_as_resolved": "0.65 eV"}}, "failed": {"barrier for electrons": "an error in a change of 1.63 eV, against a bar of 0.50 and 1.60 for predicting no change"}}, "known_limit": "Against 12 measured cases on GaN and SiC, ten of this method's conduction edges were within about 0.8 eV, as often high as low. MgO's was about 3 eV too low, and that of an oxide of Al and Ti 1.5 eV too high. So a change in the barrier for electrons between insulators was no better than predicting none.", "caveats": ["By our own rule, a cell is partly crystallised if its cations' strongest Bragg peak is over half a perfect crystal's. Glassy ones have 0.15 to 0.4 of it, and some lie between.", "The hybrid's gaps of these glasses can miss those of real films by about 2 eV either way. Silica's is 9.9 eV against a measured 8.9 (Afanas'ev and Stesmans, 2000), and MgO's barriers on GaN are 2.3 eV for holes and 0.1 for electrons, against a measured 1.2 and 2.8 (Supardan and colleagues, 2019)."], "quench_ps": 13.8, "partly_crystallised": false, "density_g_cm3": 3.369, "optical_permittivity_zz": 4.427, "gap_ev": {"r2scan": 3.46, "hse06": 4.631, "dielectric_dependent_pbe0": 5.167, "dielectric_dependent_pbe0_with_vibrations": 4.874}, "cations": {"Sc": {"anions_around": 6.25, "median_bond_angstrom": 2.133}, "Ti": {"anions_around": 5.125, "median_bond_angstrom": 1.9}}, "largest_force_left_ev_angstrom": 0.046, "structure_from_learned_potential": {"lattice_angstrom": [[11.434, 0.0, 0.0], [0.0, 11.434, 0.0], [0.0, 0.0, 11.434]], "sites_fractional": [["O", 0.652, 0.1222, 0.525], ["O", 0.0121, 0.2828, 0.5297], ["O", 0.2647, 0.9546, 0.6177], ["Ti", 0.3802, 0.4378, 0.8959], ["O", 0.2515, 0.3694, 0.5472], ["Ti", 0.0427, 0.1161, 0.5509], ["Ti", 0.0352, 0.6596, 0.0387], ["O", 0.4545, 0.2084, 0.7327], ["Ti", 0.826, 0.6837, 0.8256], ["O", 0.8617, 0.5788, 0.7098], ["O", 0.924, 0.227, 0.9897], ["O", 0.2984, 0.281, 0.9166], ["O", 0.0766, 0.5009, 0.6675], ["O", 0.0003, 0.5927, 0.1823], ["O", 0.6099, 0.9784, 0.7508], ["Ti", 0.9147, 0.9103, 0.7419], ["Sc", 0.5223, 0.6659, 0.9236], ["Ti", 0.6498, 0.4265, 0.9597], ["O", 0.5987, 0.849, 0.545], ["Ti", 0.4139, 0.3371, 0.6163], ["O", 0.4125, 0.8085, 0.9055], ["Sc", 0.2081, 0.0348, 0.7726], ["Sc", 0.3126, 0.0758, 0.4866], ["Ti", 0.5955, 0.5035, 0.441], ["O", 0.4686, 0.6706, 0.1047], ["O", 0.084, 0.4049, 0.972], ["O", 0.144, 0.0975, 0.4336], ["O", 0.664, 0.3516, 0.4127], ["Sc", 0.899, 0.1434, 0.1468], ["O", 0.7153, 0.3334, 0.0795], ["O", 0.4514, 0.4559, 0.4932], ["O", 0.3232, 0.111, 0.2981], ["Sc", 0.681, 0.9182, 0.1926], ["O", 0.1963, 0.6936, 0.0698], ["O", 0.4053, 0.9451, 0.4145], ["O", 0.9521, 0.5849, 0.4616], ["Ti", 0.9972, 0.6269, 0.6053], ["O", 0.584, 0.9315, 0.0143], ["Sc", 0.1652, 0.2328, 0.299], ["O", 0.3256, 0.4471, 0.0736], ["O", 0.1108, 0.4257, 0.3449], ["Sc", 0.5661, 0.2016, 0.388], ["O", 0.537, 0.5035, 0.8308], ["O", 0.757, 0.2049, 0.2697], ["O", 0.5649, 0.0614, 0.2538], ["Ti", 0.9837, 0.5126, 0.3169], ["Ti", 0.4907, 0.7997, 0.4344], ["Sc", 0.614, 0.1691, 0.1047], ["Sc", 0.2391, 0.7306, 0.8856], ["O", 0.0273, 0.0098, 0.6805], ["O", 0.3103, 0.592, 0.2745], ["O", 0.8052, 0.8912, 0.6227], ["Ti", 0.9401, 0.1767, 0.8455], ["O", 0.6456, 0.5669, 0.0165], ["Ti", 0.4161, 0.9919, 0.2544], ["Ti", 0.1192, 0.3373, 0.6334], ["O", 0.8885, 0.6026, 0.943], ["O", 0.1741, 0.1812, 0.6555], ["O", 0.9622, 0.7624, 0.7468], ["O", 0.9867, 0.8082, 0.0293], ["O", 0.7789, 0.937, 0.3254], ["O", 0.195, 0.2336, 0.1265], ["O", 0.7489, 0.4215, 0.8299], ["O", 0.7968, 0.1369, 0.7731], ["Ti", 0.4276, 0.9412, 0.9884], ["Sc", 0.9945, 0.4807, 0.8403], ["O", 0.3606, 0.732, 0.4931], ["O", 0.654, 0.6877, 0.7754], ["O", 0.7778, 0.8493, 0.8362], ["O", 0.2781, 0.7211, 0.7196], ["O", 0.3158, 0.3347, 0.3007], ["Ti", 0.32, 0.6013, 0.1219], ["O", 0.7557, 0.0536, 0.0821], ["Sc", 0.3749, 0.292, 0.1427], ["O", 0.7096, 0.7464, 0.1649], ["Ti", 0.7015, 0.3713, 0.2398], ["O", 0.5272, 0.8343, 0.2707], ["O", 0.4416, 0.1352, 0.0633], ["Ti", 0.4438, 0.1835, 0.8944], ["O", 0.3571, 0.5943, 0.9209], ["O", 0.3628, 0.0437, 0.8701], ["O", 0.6064, 0.1551, 0.905], ["O", 0.545, 0.2901, 0.2236], ["Ti", 0.2483, 0.7919, 0.5914], ["O", 0.8566, 0.415, 0.2996], ["O", 0.101, 0.7382, 0.5562], ["Sc", 0.6318, 0.1672, 0.6982], ["O", 0.9906, 0.215, 0.2792], ["Ti", 0.1473, 0.2656, 0.9804], ["O", 0.0975, 0.6191, 0.888], ["O", 0.4999, 0.3438, 0.972], ["O", 0.3508, 0.9211, 0.1256], ["O", 0.6339, 0.5147, 0.262], ["O", 0.5605, 0.6591, 0.3881], ["Ti", 0.0447, 0.9519, 0.9877], ["Sc", 0.755, 0.9868, 0.4786], ["Ti", 0.5883, 0.6744, 0.216], ["Sc", 0.7177, 0.0105, 0.9097], ["O", 0.6738, 0.5527, 0.5658], ["Sc", 0.8728, 0.2539, 0.3935], ["O", 0.3447, 0.4136, 0.7411], ["O", 0.0079, 0.3067, 0.7705], ["O", 0.4268, 0.2098, 0.5052], ["O", 0.1043, 0.1262, 0.8928], ["O", 0.8974, 0.0958, 0.4883], ["Ti", 0.656, 0.4877, 0.7143], ["Sc", 0.2855, 0.468, 0.3943], ["O", 0.9195, 0.9996, 0.8909], ["O", 0.1664, 0.8998, 0.8866], ["Ti", 0.6608, 0.8443, 0.6957], ["O", 0.0297, 0.0321, 0.1165], ["O", 0.5927, 0.3532, 0.6559]]}, "structure_after_r2scan": {"lattice_angstrom": [[11.113, 0.134, -0.087], [0.134, 11.798, 0.223], [-0.087, 0.223, 11.36]], "sites_fractional": [["O", 0.6603, 0.1217, 0.5136], ["O", 0.9964, 0.2774, 0.5402], ["O", 0.2616, 0.9537, 0.6164], ["Ti", 0.3624, 0.4294, 0.9039], ["O", 0.2486, 0.3644, 0.5531], ["Ti", 0.0418, 0.1177, 0.5534], ["Ti", 0.0319, 0.6582, 0.0339], ["O", 0.4498, 0.2116, 0.7366], ["Ti", 0.8269, 0.7054, 0.8206], ["O", 0.8632, 0.6051, 0.7031], ["O", 0.9377, 0.2206, 0.9901], ["O", 0.287, 0.2818, 0.9294], ["O", 0.0664, 0.4914, 0.6641], ["O", 0.9939, 0.589, 0.1768], ["O", 0.5941, 0.991, 0.7474], ["Ti", 0.9111, 0.9248, 0.7482], ["Sc", 0.5284, 0.6571, 0.9087], ["Ti", 0.6628, 0.4261, 0.9439], ["O", 0.5999, 0.8624, 0.532], ["Ti", 0.41, 0.3344, 0.6206], ["O", 0.4153, 0.799, 0.9051], ["Sc", 0.2114, 0.0322, 0.7766], ["Sc", 0.3191, 0.0741, 0.4884], ["Ti", 0.5941, 0.501, 0.436], ["O", 0.4756, 0.6672, 0.1012], ["O", 0.0703, 0.4111, 0.98], ["O", 0.1483, 0.1068, 0.4365], ["O", 0.6594, 0.3482, 0.4069], ["Sc", 0.8942, 0.0852, 0.2049], ["O", 0.7127, 0.3341, 0.0755], ["O", 0.4517, 0.4528, 0.4973], ["O", 0.3339, 0.127, 0.2956], ["Sc", 0.68, 0.9136, 0.1849], ["O", 0.201, 0.6821, 0.0675], ["O", 0.3982, 0.947, 0.4027], ["O", 0.9456, 0.582, 0.4491], ["Ti", 0.993, 0.6183, 0.5926], ["O", 0.5836, 0.9311, 0.0164], ["Sc", 0.1512, 0.2427, 0.3075], ["O", 0.3278, 0.4444, 0.0794], ["O", 0.1026, 0.4199, 0.3476], ["Sc", 0.5576, 0.2034, 0.3812], ["O", 0.5764, 0.5121, 0.7996], ["O", 0.744, 0.2033, 0.2701], ["O", 0.5709, 0.057, 0.2559], ["Ti", 0.9729, 0.5069, 0.3105], ["Ti", 0.4891, 0.803, 0.4297], ["Sc", 0.6235, 0.1736, 0.1093], ["Sc", 0.2386, 0.7242, 0.8835], ["O", 0.0295, 0.0192, 0.6886], ["O", 0.321, 0.5853, 0.2784], ["O", 0.8027, 0.9043, 0.6211], ["Ti", 0.9459, 0.1679, 0.8509], ["O", 0.6494, 0.556, 0.0059], ["Ti", 0.4138, 0.0044, 0.2458], ["Ti", 0.1124, 0.3287, 0.6415], ["O", 0.8794, 0.6169, 0.94], ["O", 0.1767, 0.1791, 0.6585], ["O", 0.9666, 0.7851, 0.7671], ["O", 0.9945, 0.8067, 0.0293], ["O", 0.8064, 0.9592, 0.3021], ["O", 0.1771, 0.2404, 0.1344], ["O", 0.7888, 0.4167, 0.829], ["O", 0.7965, 0.1303, 0.7725], ["Ti", 0.4236, 0.9284, 0.9815], ["Sc", 0.9829, 0.4814, 0.8389], ["O", 0.3551, 0.7427, 0.4903], ["O", 0.6478, 0.7208, 0.7759], ["O", 0.7721, 0.868, 0.8349], ["O", 0.2802, 0.7252, 0.7164], ["O", 0.3113, 0.3345, 0.3093], ["Ti", 0.3286, 0.5932, 0.1242], ["O", 0.7589, 0.0508, 0.0847], ["Sc", 0.3608, 0.2854, 0.1512], ["O", 0.7149, 0.7451, 0.1713], ["Ti", 0.6907, 0.3747, 0.2321], ["O", 0.5302, 0.835, 0.2674], ["O", 0.4427, 0.1484, 0.0705], ["Ti", 0.4412, 0.1866, 0.9024], ["O", 0.3643, 0.5859, 0.9121], ["O", 0.3702, 0.0462, 0.8741], ["O", 0.6074, 0.1588, 0.9147], ["O", 0.5381, 0.2945, 0.2182], ["Ti", 0.2405, 0.7969, 0.5885], ["O", 0.8494, 0.4091, 0.2954], ["O", 0.0902, 0.7359, 0.5581], ["Sc", 0.628, 0.1614, 0.6875], ["O", 0.9773, 0.2083, 0.2917], ["Ti", 0.1192, 0.2675, 0.9874], ["O", 0.095, 0.6156, 0.8842], ["O", 0.5037, 0.3537, 0.9439], ["O", 0.3459, 0.9317, 0.1208], ["O", 0.6249, 0.5163, 0.2605], ["O", 0.5613, 0.6605, 0.3948], ["Ti", 0.0559, 0.9494, 0.997], ["Sc", 0.7554, 0.9873, 0.4653], ["Ti", 0.5873, 0.6789, 0.2223], ["Sc", 0.717, 0.0172, 0.9131], ["O", 0.6949, 0.533, 0.5518], ["Sc", 0.852, 0.2548, 0.4018], ["O", 0.35, 0.4136, 0.744], ["O", 0.0248, 0.3041, 0.786], ["O", 0.4308, 0.2056, 0.5123], ["O", 0.1115, 0.1165, 0.8997], ["O", 0.898, 0.0904, 0.4833], ["Ti", 0.6855, 0.4628, 0.6998], ["Sc", 0.2814, 0.463, 0.3972], ["O", 0.9229, 0.0005, 0.9016], ["O", 0.1808, 0.8974, 0.8949], ["Ti", 0.653, 0.8633, 0.6936], ["O", 0.0401, 0.0146, 0.1318], ["O", 0.6139, 0.3349, 0.6556]]}, "run_times": ["r²SCAN and HSE06 on the channel's crystal in our DFT code (8 atoms): 8 s on 16 vCPUs (Intel Xeon).", "melt, quench and vibrations of the glass with PET-MAD, 6 runs (112 atoms): 1,436 to 2,249 s each on 4 vCPUs (AMD EPYC, Intel Xeon).", "r²SCAN relaxation of the glass in our DFT code, 6 runs (112 atoms): 162 to 376 s each on 16 vCPUs (AMD EPYC, Intel Xeon).", "levels of the glass in our DFT code, once with HSE06 and twice with dielectric-dependent PBE0, 6 runs (112 atoms): 349 to 673 s each on 16 vCPUs (AMD EPYC, Intel Xeon).", "melt and quench of the insulator on the channel with PET-MAD, 10 runs (278 atoms): 983 to 1,704 s each on 16 vCPUs (AMD EPYC, Intel Xeon).", "r²SCAN relaxation of the stack in our DFT code, 10 runs (374 atoms): 190 to 573 s each on 16 vCPUs (AMD EPYC, Intel Xeon)."]}